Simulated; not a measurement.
{"formula": "Na2MnRuO6", "space_group": "P2_1/c", "property": "magnetic ground state among collinear orders", "method": {"name": "r²SCAN+U (U = 1.7 eV on Mn)", "program": "dft", "known_error": "On oxides and halides with a U in our tests, it told rightly whether a magnet has a net moment or is an antiferromagnet in 158 of 184, missed measured ordered moments by 0.3 μB on average, and gave an order to 10 of 11 that really have none. Its competing phases and elements may have used any of our builds. Put on one zero, their energies agreed within 0.13 meV per atom in nine of ten, but about one magnetic run in fifty ended in another state."}, "notes": ["The moments are spins alone, and a site's is that within a sphere whose radius is about 0.4 of its atom's shortest bond. That holds only a third to three quarters of a 4d or 5d ion's spin.", "A label such as O1 counts that element's sites, in the structure's order.", "Moments that are too large can reverse the polarisation's sign, as they do in iron."], "caution": "Some of these results are doubtful; see the notes after them.", "values": {"magnetic_order": "ferrimagnetic", "kind_of_order_is_decided_in_this_method": true, "net_moment_μB_per_formula_unit": 1.06, "magnetisation_T": 0.12, "site_moments_μB": {"Mn": 2.46, "Ru": -0.96, "O1": -0.06, "O2": -0.06, "O3": -0.07}, "spin_polarisation_at_fermi_level_percent": -77, "list_of_orders": [{"order": "the ground state's order (spins opposed in all of the Mn–Ru pairs at 3.70 Å, none of the Mn–Mn pairs at 5.21 Å and none at 5.24 Å)", "energy_meV_per_magnetic_atom": 0}, {"order": "spins opposed in 5/6 of the Mn–Ru pairs at 3.70 Å, none of the Mn–Mn pairs at 5.21 Å and half at 5.24 Å", "energy_meV_per_magnetic_atom": 20}, {"order": "spins opposed in 2/3 of the Mn–Ru pairs at 3.70 Å, none of the Mn–Mn pairs at 5.21 Å and half at 5.24 Å", "energy_meV_per_magnetic_atom": 30}]}, "structure": {"cell": {"a": 5.209, "b": 5.256, "c": 9.063, "beta": 125.09}, "sites": [["Na", "4e", 0.2559, 0.0356, 0.7494], ["Mn", "2a", 0, 0, 0], ["Ru", "2d", 0.5, 0, 0.5], ["O", "4e", 0.1787, 0.0114, 0.2486], ["O", "4e", 0.2408, 0.7095, 0.0351], ["O", "4e", 0.3277, 0.207, 0.0363]], "relaxed_in": "r²SCAN+U (U = 1.7 eV on Mn)", "starting_structure": "a calculated one from the Open Quantum Materials Database"}, "ground_state": {"method": "r²SCAN+U", "program": "dft", "energy_above_hull_meV_per_atom": 98}, "notes_on_the_results": {"notes": ["By their coarse meshes of k-points, the list's energies can be several meV off.", "The polarisation is averaged over about 0.1 eV, and is negative since it favours the minority spin.", "Spins are opposed in all of the Mn–Ru pairs at 3.70 Å and in none of the Mn–Mn pairs at 5.21 Å. The pairs that O bridges at over 140° are Mn–O–Ru at 3.70 Å (155 to 157°), all opposed.", "This is the lowest state found from 25 collinear starts. The list's distances and energies, per Mn or Ru atom, are from rougher runs with fewer k-points, on the structure relaxed from parallel spins. Some spins of a parallel start turned over by themselves, so there is no relaxed parallel state to compare with. The list leaves out further states, from +33 up.", "The electrons with a U may settle in several states, and this is the lowest that a search found in this cell.", "It isn't a half-metal: the majority spin has a gap of 0.63 eV, but the Fermi level lies 0.15 eV above it.", "The crystal comes out as a metal with its U, which suits insulators: a U favours moments, and an order of charges or orbitals that would open a gap can be missed.", "The ground state leaves out spin–orbit coupling, which is strong on Ru, and can change or remove the moments, and with them the order and any gap."]}}